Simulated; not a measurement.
{"fragment": "CH3F", "formula": "CH3F", "face": "RhAl(110)", "about": "Part of a network of reactions for the thermal atomic layer deposition of RhAl on itself. The slab was cut from the crystal at rev-vdW-DF2's lattice (a = 2.990 Å), and is 6.4 Å thick, with its lowest 50% of atoms held and Al and Rh outermost. In rev-vdW-DF2 it had the lowest surface energy of 8 endings of 5 low-index faces that aren't polar, each in its smallest cell, at chemical potentials midway between those of the film's equilibria with its two neighbouring solids. In rev-vdW-DF2's tests of this slab with Cl, CO and an adatom, a finer k-mesh than the energies' moved an energy of adsorption by up to 0.04 eV (2.3%), a wider cell (where the site was the same) by 0.009 eV (0.5%), and more held layers by 0.06 eV (3.7%), where the percentages are of those energies' mean size.", "method": "Plane-wave PAW DFT. rev-vdW-DF2 made the structures and vibrations, from starts that learned potentials proposed, and r²SCAN+rVV10, optB88-vdW and RPBE are single points on those structures. optB88-vdW is close kin to rev-vdW-DF2, so their agreement shows little, and RPBE has no dispersion, so it binds large fragments too weakly. A star marks what is adsorbed. Each fragment is alone in its cell on a clean face, where a film that grows is crowded and rough. Energies are electronic, with no zero-point energy unless they say so. The slab is Al32Rh32, with its lowest 32 atoms held, in a cell of 1.01 nm² by 25 Å, with a dipole correction. Its k-mesh is 2×2 shifted for structures and 3×3 for energies, which are extrapolated from a Gaussian smearing of 0.2 eV. Each energy had a search for lower electronic states. rev-vdW-DF2's also tested for a magnet, and the other methods have spin only where it found one. Free molecules and solids were relaxed in rev-vdW-DF2 too, in cells and meshes of their own, and each method has one cutoff for them and the slab. Atoms count as bonded within 1.22 times the sum of their covalent radii plus 0.1 Å, and hollows of different stacking aren't told apart. Wavenumbers are with the slab held still, so by the reduced mass the stretch of a bond to one of its atoms is too low, by up to about half where that atom is much the lighter.", "search": "The learned potential PET-MAD relaxed 40 starts, which were made by docking it at random sites. It then tried 16 changes to the lowest. Another learned potential relaxed 96 more starts. DFT relaxed 5 of the proposed structures.", "known_errors": ["Against 9 binding energies of H, O and small molecules on Ru, Rh and Ir, derived from measurements, the mean absolute error was 0.33 eV (29% of the mean size) in rev-vdW-DF2, 0.49 (43%) in r²SCAN+rVV10, 0.33 (29%) in optB88-vdW and 0.29 (25%) in RPBE. In rev-vdW-DF2, all of them were too strong. RPBE's error is mostly that of NH₃ and two alkanes, which it binds too weakly or not at all. In rev-vdW-DF2, 7 differences between them of over 0.2 eV (0.61 on average) were 25% off, and 100% had the right sign. So rev-vdW-DF2 missed our pass mark (0.2 eV and 25%, with differences under 50% off and 85% right in sign). Trends between faces are barely tested. No measured case had a halogen, a precursor or a large ligand, or was on Mo or a compound.", "A random 75 early fragments were searched again, about three times as hard and from another seed. In rev-vdW-DF2 that found a state over 0.1 eV lower (3% of a mean formation energy) in 6 of them, by at most 0.8 eV. The larger ones among them had had about 50 to 65 starts on PET-MAD, where later ones have 112."], "adsorption_energy_eV": {"reaction": "CH3F(g) → CH3F*", "rev-vdW-DF2": -0.25, "r²SCAN+rVV10": -0.3, "optB88-vdW": -0.3, "RPBE": 0.12, "range": "0.42 eV, 173% of their mean size (0.05 eV without RPBE)", "signs": "differ, but only by RPBE's"}, "formation_energy_eV": {"reaction": "CH4(g) + HF(g) → CH3F* + H2(g)", "rev-vdW-DF2": 0.86, "r²SCAN+rVV10": 0.9, "optB88-vdW": 0.77, "RPBE": 1.33, "range": "0.56 eV, 58% of their mean size (0.13 eV without RPBE)", "signs": "agree"}, "desorption": {"about": "Whole, by detailed balance with an ideal gas, assuming that every collision sticks with no barrier, on 15 sites a nm². It may react sooner. The adsorbate's atoms vibrate harmonically on a rigid slab, with imaginary modes and those under 50 cm⁻¹ raised to that, which understates the entropy of what is loosely bound.", "°C": [200, 300, 400], "rev-vdW-DF2_zero_point_change_on_adsorbing_eV": 0.02, "free_energy_of_adsorption_at_10_Pa_eV": {"rev-vdW-DF2": [0.77, 0.97, 1.16], "r²SCAN+rVV10": [0.72, 0.92, 1.11], "optB88-vdW": [0.72, 0.92, 1.11]}, "log10_rate_constant_per_s": {"rev-vdW-DF2": [12.3, 12.6, 12.8], "r²SCAN+rVV10": [11.8, 12.1, 12.4], "optB88-vdW": [11.8, 12.1, 12.4], "range": [0.5, 0.5, 0.4]}, "unbound_at_this_structure_or_too_weakly_bound_for_a_rate_in": ["RPBE"]}, "in_rev-vdW-DF2": {"bonded": "F to 1 Al", "bonds_to_the_slab_Å": {"F5–Al(s)": [2.3]}, "own_bonds_Å": {"C1–H2": 1.1, "C1–H3": 1.09, "C1–H4": 1.1, "C1–F5": 1.43}, "bader_charge_e": -0.09, "bader_charges_e": {"C1": 0.47, "H2": 0.05, "H3": 0.05, "H4": 0.05, "F5": -0.71}, "work_function_eV": {"clean": 5.05, "with_it": 4.37}, "largest_move_of_a_slab_atom_Å": 0.11, "wavenumbers_cm-1": "12 53 71 82 102 155 899 1137 1138 1404 1420 1429 2953 3050 3072", "poses_and_their_eV_above_it_on_the_structures_mesh": [["F to 1 Al", 0.0], ["no bond to the slab", 0.08]], "structure_Å": "C1 0.00 0.00 3.22; H2 -1.00 -0.40 3.02; H3 0.31 -0.16 4.26; H4 0.06 1.06 2.93; F5 0.93 -0.73 2.41; Al(s) 0.88 -0.69 0.11"}, "run_times": ["a search for a fragment's poses with the learned potential PET-MAD (69 atoms): 71 s on 16 vCPUs (AMD EPYC).", "relaxations with a learned potential, and not DFT (69 atoms): 13 s on one shared H100.", "rev-vdW-DF2 relaxation of a slab, 6 runs (64 to 69 atoms): 21 to 85 s each on 16 vCPUs (AMD EPYC).", "rev-vdW-DF2 single point on a slab, with a search for lower electronic states, 4 runs (64 to 69 atoms): 12 to 197 s each on 16 vCPUs (AMD EPYC).", "r²SCAN+rVV10 single point on a slab, with a search for lower electronic states, 2 runs (64 to 69 atoms): 72 to 82 s each on 16 vCPUs (AMD EPYC).", "optB88-vdW single point on a slab, with a search for lower electronic states, 2 runs (64 to 69 atoms): 21 to 31 s each on 16 vCPUs (AMD EPYC).", "RPBE single point on a slab, with a search for lower electronic states, 2 runs (64 to 69 atoms): 18 to 22 s each on 16 vCPUs (AMD EPYC).", "rev-vdW-DF2 force constants of an adsorbate by finite differences in the DFT code (69 atoms): 285 s on 16 vCPUs (AMD EPYC)."]}